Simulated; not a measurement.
{"material": "YRu2Si2", "space_group": "I4/mmm (139)", "method": "Plane-wave PAW DFT in our DFT code, on a perfect, fully ordered crystal, which may really be disordered, or stable only at another pressure or temperature. The main method, r²SCAN, relaxed it at 0 K within its space group, and searched its primitive cell for a lower electronic or magnetic state. Its Fermi surface is in r²SCAN, PBEsol, LAK (the meta-GGA of Lebeda, Aschebrock and Kümmel), HSE06 and r²SCAN with spin–orbit coupling, all from that structure and any moments, with no further search. Spin–orbit coupling is left out unless it's named. The interpolated bands were cut into sheets at a row of energies, for a thermal mean at 295 K, and Chambers's formula was summed over the electrons' semiclassical orbits on them, without magnetic breakdown. Except in any section on phonons, the scattering isn't calculated. Every state is assumed to have either the same mean free path λ or the same relaxation time, whose size then cancels from the weak-field Hall coefficient.", "definitions": "The Hall tensor R is that of E = (R B) × J, and is negative for electrons. Its mean is a third of its trace. The Hall density is 1/|eR|, from that mean, and counts the carriers only for a single round pocket. ρλ is the resistivity times an equal path, and its mean is that of the mean conductivity. The Hall mobility is the size of the mean R over the mean resistivity, so in an anisotropic metal it mixes directions. It's left out where the anisotropy is extreme, or puts it above the mobility for every choice of axes. The ballistic conductance is per area of the named plane. x lies along a, y in the plane of a and b, and z at right angles to both.", "tests": "Our tests, as shares of a Hall tensor's largest component (or of 0.5e-10 m³/C, if that is more), for assumed scattering: in the main method, finer meshes and sheets moved about 4,000 metals' tensors at 0 K by a median 0.3%, about one in 100 by over 10%, and the worst by 56%. Our own sum over the triangles stands in for the orbits where the usual sheets failed, where ρλ differs over tenfold between directions, or where the tensors at 0 and 295 K lie very far apart. In PBEsol, VASP with BoltzTraP2 repeated 131 cells of up to 8 atoms within a median 2.5% for equal paths and 5% for equal times, though a tenth were over about 20% off, and the worst 73%. The finer settings moved the mean transverse magnetoresistance at 100 T nm by a median 0.3% of itself and up to 20%, where it's over 0.001%. HSE06's k-mesh is twice as coarse as the others', and neither it nor the phonons' meshes were tested.", "lab_check": "Our Hall coefficients missed their lab check, which was fixed beforehand for equal paths. In 15 nonmagnetic compounds at room temperature, two of them silicides and none an aluminide, the main method's differed from the measured ones by a median 59%, with one sign wrong, and 5 of 14 elements' signs were wrong too. For equal times the compounds' differed by 57%, with no sign wrong. With the phonons' own scattering they differed by 39%, with no sign wrong, in the 14 that gave a value. Most of the measurements are of films or were read off figures, and three doubtful ones were left out. Other studies of three of our worst misses, which we looked for only afterwards, differ from those used by up to tenfold and lie nearer to ours, so these figures may overstate our errors up to twofold.", "series": ["Crystals in I4/mmm with 2 Ru, 2 Si and 1 X in the primitive cell: Hall coefficients", "Crystals in I4/mmm with 2 Ru, 1 Y and 2 X in the primitive cell: Hall coefficients", "Crystals in I4/mmm with 2 Si, 1 Y and 2 X in the primitive cell: Hall coefficients"], "with_the_phonons'_scattering": "Its phonons weren't calculated, so its stability is unchecked too.", "Hall_coefficient_at_295_K_for_assumed_scattering_1e-10_m3_C": {"r²SCAN": {"equal_mean_free_paths": {"field along a": 2.03, "field along c": 1.09, "mean": 1.72}, "equal_relaxation_times": {"field along a": 2.51, "field along c": 1.37, "mean": 2.13}}, "PBEsol": {"equal_mean_free_paths": {"field along a": 1.39, "field along c": 1.37, "mean": 1.39}, "equal_relaxation_times": {"field along a": 2.23, "field along c": 1.78, "mean": 2.08}}, "LAK": {"equal_mean_free_paths": {"field along a": 1.89, "field along c": 1.24, "mean": 1.67}, "equal_relaxation_times": {"field along a": 2.34, "field along c": 1.41, "mean": 2.03}}, "HSE06": {"equal_mean_free_paths": {"field along a": 2.27, "field along c": 0.512, "mean": 1.68}, "equal_relaxation_times": {"field along a": 2.59, "field along c": 0.189, "mean": 1.79}}, "r²SCAN with spin–orbit coupling": {"equal_mean_free_paths": {"field along a": 2.04, "field along c": 1.1, "mean": 1.73}, "equal_relaxation_times": {"field along a": 2.5, "field along c": 1.29, "mean": 2.09}}}, "its_mean_for_equal_paths": {"sign": "All 5 methods with a value have it positive, though they share that assumption.", "range_across_methods_1e-10_m3_C": 0.34, "as_percent_of_their_mean_size": 21.0}, "from_that_mean": {"r²SCAN": {"sign": "as of holes", "Hall_density_1e22_per_cm3": 3.63, "Hall_density_per_atom": 0.601, "Hall_mobility_for_each_nm_of_path_cm2_V_s": 1.28}, "PBEsol": {"sign": "as of holes", "Hall_density_1e22_per_cm3": 4.5, "Hall_density_per_atom": 0.745, "Hall_mobility_for_each_nm_of_path_cm2_V_s": 1.07}, "LAK": {"sign": "as of holes", "Hall_density_1e22_per_cm3": 3.73, "Hall_density_per_atom": 0.617, "Hall_mobility_for_each_nm_of_path_cm2_V_s": 1.27}, "HSE06": {"sign": "as of holes", "Hall_density_1e22_per_cm3": 3.71, "Hall_density_per_atom": 0.613, "Hall_mobility_for_each_nm_of_path_cm2_V_s": 1.21}, "r²SCAN with spin–orbit coupling": {"sign": "as of holes", "Hall_density_1e22_per_cm3": 3.61, "Hall_density_per_atom": 0.598, "Hall_mobility_for_each_nm_of_path_cm2_V_s": 1.29}}, "by_band_in_r²SCAN_for_equal_paths": {"about": "The bands near the Fermi level, upwards in energy, but for those with next to no part. Two that a screw axis sticks together on a face of the zone count as one.", "bands": [{"percent_of_the_conductivity": 3.8, "part_of_the_mean_Hall_coefficient_1e-10_m3_C": 0.571}, {"percent_of_the_conductivity": 6.5, "part_of_the_mean_Hall_coefficient_1e-10_m3_C": 0.647}, {"percent_of_the_conductivity": 67.4, "part_of_the_mean_Hall_coefficient_1e-10_m3_C": 1.87}, {"percent_of_the_conductivity": 22.2, "part_of_the_mean_Hall_coefficient_1e-10_m3_C": -1.37}]}, "magnetoresistance": {"about": "The rise of the resistivity in a field, in % and to no finer than 0.001, for equal paths. It depends only on the field times the path. A mean is over fields and currents along x, y and z. These values have no lab check.", "transverse_mean": {"r²SCAN": {"100 T nm": 0.36, "1000 T nm": 16.0}, "PBEsol": {"100 T nm": 0.45, "1000 T nm": 17.0}, "LAK": {"100 T nm": 0.37, "1000 T nm": 16.0}, "HSE06": {"100 T nm": 0.34, "1000 T nm": 15.0}, "r²SCAN with spin–orbit coupling": {"100 T nm": 0.35, "1000 T nm": 16.0}}, "longitudinal_mean": {"r²SCAN": {"100 T nm": 0.14, "1000 T nm": 6.4}, "PBEsol": {"100 T nm": 0.18, "1000 T nm": 7.8}, "LAK": {"100 T nm": 0.14, "1000 T nm": 6.7}, "HSE06": {"100 T nm": 0.13, "1000 T nm": 6.2}, "r²SCAN with spin–orbit coupling": {"100 T nm": 0.13, "1000 T nm": 6.3}}, "in_r²SCAN_at_100_T_nm": {"field along x": {"current along x": 0.15, "current along y": 0.3, "current along z": 0.42}, "field along y": {"current along x": 0.3, "current along y": 0.15, "current along z": 0.42}, "field along z": {"current along x": 0.38, "current along y": 0.38, "current along z": 0.11}}}, "Fermi_surface": {"r²SCAN": {"rho_lambda_1e-16_ohm_m2": {"along a": 16.2, "along c": 9.96, "mean": 13.4}, "mean_speed_1e5_m_s": 5.99, "ballistic_conductance_1e15_S_m2": {"(001)": 0.668, "(100)": 0.509, "(110)": 0.485, "(101)": 0.54, "(111)": 0.491}}, "PBEsol": {"rho_lambda_1e-16_ohm_m2": {"along a": 16.0, "along c": 9.44, "mean": 13.0}, "mean_speed_1e5_m_s": 5.68, "ballistic_conductance_1e15_S_m2": {"(001)": 0.698, "(100)": 0.521, "(110)": 0.495, "(101)": 0.554, "(111)": 0.502}}, "LAK": {"rho_lambda_1e-16_ohm_m2": {"along a": 15.7, "along c": 9.91, "mean": 13.1}, "mean_speed_1e5_m_s": 5.99, "ballistic_conductance_1e15_S_m2": {"(001)": 0.674, "(100)": 0.524, "(110)": 0.497, "(101)": 0.553, "(111)": 0.502}}, "HSE06": {"rho_lambda_1e-16_ohm_m2": {"along a": 17.1, "along c": 10.2, "mean": 14.0}, "mean_speed_1e5_m_s": 6.89, "ballistic_conductance_1e15_S_m2": {"(001)": 0.648, "(100)": 0.484, "(110)": 0.461, "(101)": 0.518, "(111)": 0.468}}, "r²SCAN with spin–orbit coupling": {"rho_lambda_1e-16_ohm_m2": {"along a": 16.2, "along c": 10.0, "mean": 13.4}, "mean_speed_1e5_m_s": 5.94, "ballistic_conductance_1e15_S_m2": {"(001)": 0.666, "(100)": 0.51, "(110)": 0.486, "(101)": 0.54, "(111)": 0.491}}}, "at_0_K": {"Hall_coefficient_1e-10_m3_C": {"r²SCAN": {"equal_mean_free_paths": {"field along a": 2.07, "field along c": 1.09, "mean": 1.75}, "equal_relaxation_times": {"field along a": 2.52, "field along c": 1.38, "mean": 2.14}}}, "largest_change_of_a_component_with_finer_meshes_and_sheets_in_r²SCAN": {"equal_mean_free_paths": {"1e-10_m3_C": 0.001, "percent_of_the_largest_component": 0.1}, "equal_relaxation_times": {"1e-10_m3_C": 0.003, "percent_of_the_largest_component": 0.1}}}, "copper_calculated_likewise": {"Hall_coefficient_at_295_K_1e-10_m3_C": {"with_the_phonons'_scattering": {"r²SCAN": -0.399, "PBEsol": -0.389, "RPBE": -0.477}, "equal_mean_free_paths": {"r²SCAN": -0.357, "PBEsol": -0.358, "LAK": -0.35, "HSE06": -0.375}, "equal_relaxation_times": {"r²SCAN": -0.452, "PBEsol": -0.453, "LAK": -0.444, "HSE06": -0.472}}, "transverse_magnetoresistance_at_100_T_nm_percent": {"r²SCAN": 0.027, "PBEsol": 0.027, "LAK": 0.027, "HSE06": 0.028}}, "structure_in_r²SCAN": {"conventional_cell": {"lengths_A": [4.1651, 4.1651, 9.5392], "angles_deg": [90.0, 90.0, 90.0]}, "primitive_vectors_A": [[-2.0825, 2.0825, 4.7696], [2.0825, -2.0825, 4.7696], [2.0825, 2.0825, -4.7696]], "fractional_sites": [["Y", 0.0, 0.0, 0.0], ["Si", 0.367, 0.367, 0.0], ["Si", 0.633, 0.633, 0.0], ["Ru", 0.25, 0.75, 0.5], ["Ru", 0.75, 0.25, 0.5]]}, "run_times": ["r²SCAN relaxation of the crystal, with a search for lower electronic states, in our DFT code (5 atoms): 260 s on 32 vCPUs (AMD EPYC).", "r²SCAN Fermi sheets at 295 K, with their orbits in a magnetic field, in our DFT code (5 atoms): 286 s on 16 vCPUs (Intel Xeon).", "r²SCAN Fermi sheets at 0 K, with their orbits in a magnetic field, in our DFT code, 2 runs (5 atoms): 43 to 62 s each on 16 vCPUs (AMD EPYC, Intel Xeon).", "PBEsol Fermi sheets at 295 K, with their orbits in a magnetic field, in our DFT code (5 atoms): 52 s on 16 vCPUs (AMD EPYC).", "LAK Fermi sheets at 295 K, with their orbits in a magnetic field, in our DFT code (5 atoms): 83 s on 16 vCPUs (Intel Xeon).", "HSE06 Fermi sheets at 295 K, with their orbits in a magnetic field, in our DFT code (5 atoms): 114 s on 16 vCPUs (Intel Xeon).", "r²SCAN with spin–orbit coupling Fermi sheets at 295 K, with their orbits in a magnetic field, in our DFT code (5 atoms): 178 s on 16 vCPUs (Intel Xeon)."]}